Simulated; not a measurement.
{"formula": "KTl2AsBr6", "space_group": "R-3", "property": "refractive index and optical absorption", "method": {"name": "r²SCAN+rVV10 by independent particles, moved to HSE06's gap, without excitons, local fields, phonons or spin–orbit coupling", "program": "dft", "known_error": "In our tests on 54 crystals with direct gaps over 1.2 eV, it missed the refractive index measured below the gap by 3% on average, while Abbe numbers were about a quarter too high, and absorption near the edge was often only half the measured."}, "notes": ["The onsets share the error of HSE06's gap. In our tests on 150 semiconductors to which it gave 1 to 4 eV, HSE06 missed the measured gap by 0.3 eV on average, and was up to about 1 eV too narrow in ionic ones.", "In our tests on five halides of Tl or Pb, HSE06's gap with the coupling was 0.4 to 1.0 eV narrower than the measured one.", "Coordinates of k are in the reciprocal axes of the conventional cell.", "The remaining notes are on the crystal's structure and ground state.", "Without spin–orbit coupling, the gap in r²SCAN+rVV10 of a halide of Tl or Pb is typically about 10% too narrow.", "With spin–orbit coupling a gap in r²SCAN+rVV10 is usually too narrow, so it needn't be nearer the real one than the gap without."], "caution": "Some of these results are doubtful; see the notes after them.", "values": {"refractive_index_at_long_wavelengths": 2.15, "electronic_permittivity": 4.61, "refractive_index_at_589_nm": 2.27, "birefringence_at_long_wavelengths": 0.001, "birefringence_at_589_nm": 0.006, "abbe_number": 12, "onset_of_direct_absorption_at_1_per_μm_eV": 3.86, "onset_above_band_gap_eV": 0.23, "onset_of_direct_absorption_at_10_per_μm_eV": 3.87, "direct_absorption_at_589_nm_per_μm": 0, "efficiency_of_an_ideal_solar_cell_0.5_μm_thick_by_direct_absorption_percent": 0.1}, "structure": {"cell": {"a": 8.239, "c": 17.411}, "sites": [["K", "3a", 0, 0, 0], ["Tl", "6c", 0, 0, 0.2655], ["As", "3b", 0, 0, 0.5], ["Br", "18f", 0.0427, 0.2818, 0.5874]], "relaxed_in": "r²SCAN+rVV10", "starting_structure": "a calculated one from the Alexandria database"}, "ground_state": {"method": "r²SCAN+rVV10", "program": "dft", "energy_above_hull_meV_per_atom": 46, "magnetic_order": "none"}, "notes_on_the_results": {"notes": ["Every transition is moved up by 0.53 eV, which makes the least direct gap 3.86 eV, as in HSE06. The band gap in HSE06 is 3.62 eV, and without phonons nothing is absorbed between the two.", "The transition across r²SCAN+rVV10's least direct gap, at a point near k = (0.48, 0.07, 0.38), is allowed: its Kane energy 2|p|²/m is 1.48 eV, as a mean over polarisations (1.8 across c and 0.87 along c).", "Up to 11 eV, the mean ε₂, smoothed by 0.1 eV, has peaks of 7.1 at 4.2 eV, 8.8 at 5.5 eV and 3.6 at 10.1 eV.", "Spin–orbit coupling, which is left out, narrows the least direct gap by 0.11 eV, and may move the onsets by as much.", "The remaining notes are on the crystal's structure and ground state.", "The crystal's relaxation began in space group R3 with 10 atoms in the primitive cell, and ended within 0.03 Å of the higher symmetry of space group R-3."]}, "run_times": {"this_property": ["HSE06 single point with band energies (10 atoms, 3×3×3 k-mesh, bands at 5 k-points): 17 s on 16 vCPUs (AMD EPYC).", "r²SCAN+rVV10 single point with independent-particle optics (10 atoms, 4×4×4 k-mesh, 105 bands, k·p interpolation between the k-points): 61 s on 4 vCPUs (Intel Xeon).", "r²SCAN+rVV10 single point with independent-particle optics (10 atoms, 4×4×4 k-mesh, 1 k-point for the optics, 24 empty bands): 54 s on 4 vCPUs (Intel Xeon).", "Together these used 12 vCPU-minutes."]}}